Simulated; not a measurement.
{"formula": "SrHfS3", "space_group": "Pnma", "property": "point defect", "of": {"defect": "interstitial Hf"}, "method": {"name": "r²SCAN supercell at one k-point, searched from several starting structures in PBEsol, corrected for its size, and set against HSE06's band edges", "program": "VASP 6.6.1, with our DFT code for the band edges and the permittivity, and pydefect 0.10.1 for the correction", "known_error": "This sort of defect wasn't checked systematically, but donors' levels deeper than 0.1 eV were 0.4 eV from measured ones on average, and anion vacancies' 0.6 eV; formation energies were 0.5 eV off for Schottky and Frenkel pairs, nearly all in halides, and a like calculation of neutral oxygen vacancies was 0.8 eV off."}, "notes": ["Charges from +4 to 0 were calculated, in a supercell of 60 atoms whose images lie 9.8 Å apart. There, at one mean-value k-point, away from Γ, VASP relaxed twelve defect structures with PBEsol, and then, with r²SCAN, the best at each charge that the defect held. A relaxation stops, often at its first step in the second functional, once it is predicted to gain under 4 meV more in the first or 8 meV in the second, and that gain is counted. One that runs out of steps may have up to 50 meV left. The size correction (after Kumagai and Oba) uses a static permittivity of 36 to 40 by axis.", "The remaining notes are on the crystal's structure and ground state.", "The gap in r²SCAN is typically 20 to 30% too narrow, by our tests.", "With spin–orbit coupling a gap in r²SCAN is usually too narrow, so it needn't be nearer the real one than the gap without."], "caution": "Some of these results are doubtful; see the notes after them.", "structure": {"cell": {"a": 7.088, "b": 9.746, "c": 6.741}, "sites": [["Sr", "4c", 0.0768, 0.25, 0.4768], ["Hf", "4a", 0, 0, 0], ["S", "4c", 0.4823, 0.25, 0.5941], ["S", "8d", 0.1981, 0.548, 0.694]], "relaxed_in": "r²SCAN", "starting_structure": "a calculated one from the Materials Project"}, "values": {"host_band_gap_eV": 2.32, "stable_charges": [4, 3, 2, 1, 0], "further_charges_may_be_stable": true, "transition_levels": [{"charges": "+4/+3", "above_valence_band_eV": 1.77, "below_conduction_band_eV": 0.55, "kind": "electron localised at the defect"}, {"charges": "+3/+2", "above_valence_band_eV": null, "below_conduction_band_eV": null}, {"charges": "+2/+1", "above_valence_band_eV": 2.26, "below_conduction_band_eV": 0.06}, {"charges": "+1/0", "above_valence_band_eV": null, "below_conduction_band_eV": null}], "formation_energy_with_fermi_level_at_valence_band_top_eV": {"+4": -5.11, "+3": -3.34, "+2": -1.22, "+1": 1.04, "0": null}, "formation_energy_with_fermi_level_in_mid_gap_eV": -0.47, "growth_for_these_energies": {"favours_the_defect": "most", "chemical_potentials_from_elements_at_0_K_eV": {"Hf": -1.44}, "in_equilibrium_with": ["solid SrS from the Materials Project", "solid SrHf₃S₆ from our own calculations"]}, "opposite_growth": {"chemical_potentials_from_elements_at_0_K_eV": {"Hf": -5.52}, "in_equilibrium_with": ["elemental S", "solid SrS from the Materials Project"], "adds_to_formation_energy_eV": 4.08}, "unpaired_electrons": {"+4": 0, "+3": 1, "+2": null, "+1": 1}, "capture_of_a_carrier": {"charge_before": 3, "captures": "hole", "zero_phonon_line_eV": 1.77, "relaxation_energy_eV": 0.51, "mean_phonon_energy_meV": 29, "huang_rhys_factor": 17.6, "classical_barrier_to_nonradiative_capture_eV": 0.77, "emission_peak_if_radiative_eV": 1.26, "emission_width_at_300_K_eV": 0.4}}, "ground_state": {"method": "r²SCAN", "program": "our DFT code", "energy_above_hull_meV_per_atom": 7, "magnetic_order": "none"}, "notes_on_the_results": {"notes": ["Aligned by the mean electrostatic potential, HSE06's valence-band top lies 0.35 eV below r²SCAN's, and its conduction-band bottom 0.14 eV above r²SCAN's, whose gap is 1.83 eV with the supercell's settings. These values leave out spin–orbit coupling, which narrows the ground state's gap by 0.11 eV. Unless it is said below, a deep level stays put while those edges move, so its depth changes by that edge's shift.", "At the level (+4/+3) the electron is localised on a pair of Hf that were 3.36 Å apart. Its energy is taken from the orbital that it fills, in the distorted cell with that orbital empty, since r²SCAN would spread it out, and moves with the conduction-band bottom from r²SCAN to HSE06. The level (+3/+2) isn't settled, since if the localised electron comes out too deep, it comes out too near the conduction band. The crossing (+4/+2) doesn't depend on that, and lies 1.95 eV above the valence-band top. The level (+1/0) isn't given: a further electron may well be held like the one before it, but this method can't show how deeply. It isn't known whether the defect can turn negative.", "At a charge of +4, it has 6 S at 2.33 to 2.77 Å, and one Sr atom has moved 0.7 Å away from it. At a charge of +2, with two unpaired electrons and 75% of the atoms' spin on three Hf, it has 6 S at 2.39 to 2.86 Å, and one Sr atom has moved 0.7 Å away from it. At a charge of +1, with one unpaired electron and 68% of the atoms' spin on two Hf, it has 5 S at 2.41 to 2.80 Å, and one Sr atom has moved 0.7 Å away from it. At a charge of +3 the defect has the localised electron. It is shared by two Hf, which close from 3.36 to 3.14 Å and hold 37% and 27% of its orbital.", "From its element at 0 K, whatever else that would form, it costs 1.44 eV less.", "At a charge of +3 the defect can capture a hole from the valence-band top, which frees 1.77 eV. The atoms then move, by 3.2 amu^½ Å in mass-weighted distance, and give 0.51 eV to phonons, so the emission peaks at 1.26 eV. Of that relaxation, 0.21 eV is the correction for the cell's size, mostly for the ions' polarisation beyond it. The motion and its forces are only those within the cell. By the forces that set off that motion, the phonons' mean energy is 29 meV, and so the Huang–Rhys factor is 18. That makes the band 0.29 eV wide at half its height in the cold, and 0.40 eV at 300 K. The two states' parabolas cross 0.77 eV up, which is the classical barrier to capture without light. Any error in HSE06's gap passes into these energies. Stiff modes rule the phonons' mean energy, so the Huang–Rhys factor is a lower bound. In our tests in GaN, this method's emission peaks were 0.15 to 0.9 eV too low.", "Where Hf has a partly filled d or f shell, its levels are less sure, since r²SCAN misplaces such a shell. The spin isn't settled, since with no unpaired electrons the charge of +2 lies only about 0.01 eV higher than with two.", "These further numbers aren't settled. By r²SCAN's own states, at +4, +3, +2, +1 and 0, without the trapped one, (+1/0) lies 0.43 eV inside the conduction band. A carrier in a wide orbital is counted from its band edge there, and moves with it from r²SCAN to HSE06. The energy of so spread an electron depends on the cell. At its one k-point, the perfect crystal's lowest empty level lies 0.36 eV above the conduction-band bottom.", "These numbers aren't settled, and are only for information. With the Fermi level at the valence-band top, the formation energy came out at 3.36 eV or less at a charge of 0. A bound isn't a run's energy, but that of the next charge with a weakly bound carrier added. Counted from the valence-band top, the runs put the level (+3/+2) at 2.12 eV.", "With the Fermi level less than 1.28 eV above the valence-band top its energy is below zero, so it would form until it had pushed the Fermi level back.", "The charges +3 and +2 are stable by 0.18 eV at most, which is within this method's error, so they may not all be stable. Each charge's spin was chosen at a k-point that splits degenerate levels, and in PBEsol unless another came close there, so a higher one may be the true one. Only its likeliest places were calculated, so a lower one may have been missed. Only the nearest neighbours are listed, so longer bonds may be left out.", "The remaining notes are on the crystal's structure and ground state.", "The crystal lies 7 meV per atom above another structure of this formula, one from OQMD in space group Pnma too but with its atoms arranged differently."]}, "run_times": {"this_property": ["Our DFT code, r²SCAN single point (20 atoms, 24 k-points): 33 s on 4 vCPUs (AMD EPYC).", "Our DFT code, HSE06 single point with band energies (20 atoms, 24 k-points, bands at 5 k-points): 4.3 min on 16 vCPUs (AMD EPYC).", "Our DFT code, r²SCAN single point with band energies (20 atoms, 54 k-points, bands at 4 k-points): 37 s on 4 vCPUs (AMD EPYC).", "Our DFT code, r²SCAN DFPT Γ-point phonons, permittivity and Born charges with their ground state (20 atoms, 36 k-points, further k-points of its own for the field's response): 3.1 min on 16 vCPUs (AMD EPYC).", "pydefect, finite-size charge corrections, 21 runs: 2 to 4 s each on 4 vCPUs (AMD EPYC), summing to 54 s.", "Its runs, timed or not, include those on the perfect crystal, and any on an element, but not those behind its hull of competing phases."]}}